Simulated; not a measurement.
{"material": "amorphous P₀.₈La₀.₂O₂.₃ on 4H-SiC", "family": "amorphous insulators on GaN and silicon carbide", "design": {"channel": "4H-SiC", "host": "P", "guest": "La", "share": 0.2, "nitrogen": 0}, "what": "one periodic stack of amorphous P₀.₈La₀.₂O₂.₃ and 4H-SiC(0001), with two interfaces", "formula": "La6C120H24O81P24Si120", "method": "Quenched from the melt with the learned potential PET-MAD, and partly relaxed in r²SCAN with the channel's inner planes held. The barriers use this stack's line-up, HSE06 edges for the channel, and dielectric-dependent PBE0 edges for the vibrating glass. The channel is two mirrored halves, whose backs are capped with hydrogen and face each other across a gap.", "check_against_measurements": {"summary": "Barriers for holes were compared with 18 photoemission values from three groups, mostly of simple oxides on GaN. A change of insulator within one group's values was 0.63 eV off, against 1.03 eV for predicting no change, but among the metal oxides alone it was hardly better than predicting no change. Barriers for electrons failed the same check (1.6 eV off, no better than no change), and oxynitrides, the interface's own dipole and the other properties are unchecked.", "properties": {"barrier for holes": {"bar": "missed, with an error in a change of 0.63 eV, where 0.5 was allowed and predicting no change gives 1.03", "least_change_taken_as_resolved": "0.65 eV"}}, "failed": {"barrier for electrons": "an error in a change of 1.63 eV, against a bar of 0.50 and 1.60 for predicting no change"}}, "known_limit": "Against 12 measured cases on GaN and SiC, ten of this method's conduction edges were within about 0.8 eV, as often high as low. MgO's was about 3 eV too low, and that of an oxide of Al and Ti 1.5 eV too high. So a change in the barrier for electrons between insulators was no better than predicting none.", "caveats": ["By our own rule, a cell is partly crystallised if its cations' strongest Bragg peak is over half a perfect crystal's. Glassy ones have 0.15 to 0.4 of it, and some lie between.", "The hybrid's gaps of these glasses can miss those of real films by about 2 eV either way. Silica's is 9.9 eV against a measured 8.9 (Afanas'ev and Stesmans, 2000), and MgO's barriers on GaN are 2.3 eV for holes and 0.1 for electrons, against a measured 1.2 and 2.8 (Supardan and colleagues, 2019)."], "quench_ps": 13.8, "partly_crystallised": false, "strongest_bragg_peak_of_the_cations": 0.229, "barriers_ev": {"electrons": 4.298, "holes": 1.594}, "r2scan_gap_at_one_k_point_ev": 1.583, "largest_force_left_ev_angstrom": 1.707, "structure_from_learned_potential": {"lattice_angstrom": [[9.228, 5.328, 0.0], [-9.228, 5.328, 0.0], [0.0, 0.0, 48.44]], "sites_fractional": [["Si", 0.9961, 0.5047, 0.5692], ["Si", 0.1697, 0.8374, 0.5646], ["Si", 0.9937, 0.9976, 0.5674], ["Si", 0.1674, 0.3406, 0.5661], ["Si", 0.3375, 0.673, 0.5647], ["Si", 0.3349, 0.1668, 0.5636], ["Si", 0.4963, 0.4981, 0.5661], ["Si", 0.6745, 0.8378, 0.5665], ["Si", 0.5024, 0.0059, 0.5629], ["Si", 0.6705, 0.336, 0.5685], ["Si", 0.8298, 0.6622, 0.5651], ["Si", 0.8306, 0.1695, 0.5669], ["C", 0.1686, 0.6698, 0.5535], ["C", 0.3338, 0.0015, 0.5504], ["C", 0.1647, 0.1681, 0.5547], ["C", 0.3338, 0.5035, 0.5525], ["C", 0.506, 0.8384, 0.553], ["C", 0.5008, 0.3352, 0.5532], ["C", 0.662, 0.6661, 0.5529], ["C", 0.8349, 0.0029, 0.5526], ["C", 0.6668, 0.1704, 0.552], ["C", 0.8324, 0.4989, 0.5522], ["C", 0.0007, 0.8351, 0.5533], ["C", 0.0006, 0.3374, 0.5542], ["Si", 0.1661, 0.6665, 0.5142], ["Si", 0.3334, 0.0002, 0.5125], ["Si", 0.1653, 0.1666, 0.5143], ["Si", 0.3333, 0.5005, 0.5136], ["Si", 0.5018, 0.8343, 0.5137], ["Si", 0.5013, 0.3342, 0.5141], ["Si", 0.6653, 0.6661, 0.514], ["Si", 0.8336, 0.0004, 0.514], ["Si", 0.6672, 0.1682, 0.5138], ["Si", 0.8331, 0.499, 0.5142], ["Si", 0.0, 0.8337, 0.5141], ["Si", 0.9998, 0.3344, 0.5148], ["C", 0.1667, 0.5, 0.5009], ["C", 0.3333, 0.8333, 0.5009], ["C", 0.1667, 1.0, 0.5009], ["C", 0.3333, 0.3333, 0.5009], ["C", 0.5, 0.6667, 0.5009], ["C", 0.5, 0.1667, 0.5009], ["C", 0.6667, 0.5, 0.5009], ["C", 0.8333, 0.8333, 0.5009], ["C", 0.6667, 1.0, 0.5009], ["C", 0.8333, 0.3333, 0.5009], ["C", 0.0, 0.6667, 0.5009], ["C", 0.0, 0.1667, 0.5009], ["Si", 0.1667, 0.5, 0.4618], ["Si", 0.3333, 0.8333, 0.4618], ["Si", 0.1667, 1.0, 0.4618], ["Si", 0.3333, 0.3333, 0.4618], ["Si", 0.5, 0.6667, 0.4618], ["Si", 0.5, 0.1667, 0.4618], ["Si", 0.6667, 0.5, 0.4618], ["Si", 0.8333, 0.8333, 0.4618], ["Si", 0.6667, 1.0, 0.4618], ["Si", 0.8333, 0.3333, 0.4618], ["Si", 0.0, 0.6667, 0.4618], ["Si", 0.0, 0.1667, 0.4618], ["C", 0.1667, 0.6667, 0.4488], ["C", 0.3333, 0.0, 0.4488], ["C", 0.1667, 0.1667, 0.4488], ["C", 0.3333, 0.5, 0.4488], ["C", 0.5, 0.8333, 0.4488], ["C", 0.5, 0.3333, 0.4488], ["C", 0.6667, 0.6667, 0.4488], ["C", 0.8333, 0.0, 0.4488], ["C", 0.6667, 0.1667, 0.4488], ["C", 0.8333, 0.5, 0.4488], ["C", 0.0, 0.8333, 0.4488], ["C", 0.0, 0.3333, 0.4488], ["Si", 0.1667, 0.6667, 0.4098], ["Si", 0.3333, 0.0, 0.4098], ["Si", 0.1667, 0.1667, 0.4098], ["Si", 0.3333, 0.5, 0.4098], ["Si", 0.5, 0.8333, 0.4098], ["Si", 0.5, 0.3333, 0.4098], ["Si", 0.6667, 0.6667, 0.4098], ["Si", 0.8333, 0.0, 0.4098], ["Si", 0.6667, 0.1667, 0.4098], ["Si", 0.8333, 0.5, 0.4098], ["Si", 0.0, 0.8333, 0.4098], ["Si", 0.0, 0.3333, 0.4098], ["C", 1.0, 0.5, 0.3969], ["C", 0.1667, 0.8333, 0.3969], ["C", 0.0, 0.0, 0.3969], ["C", 0.1667, 0.3333, 0.3969], ["C", 0.3333, 0.6667, 0.3969], ["C", 0.3333, 0.1667, 0.3969], ["C", 0.5, 0.5, 0.3969], ["C", 0.6667, 0.8333, 0.3969], ["C", 0.5, 1.0, 0.3969], ["C", 0.6667, 0.3333, 0.3969], ["C", 0.8333, 0.6667, 0.3969], ["C", 0.8333, 0.1667, 0.3969], ["Si", 1.0, 0.5, 0.3578], ["Si", 0.1667, 0.8333, 0.3578], ["Si", 0.0, 0.0, 0.3578], ["Si", 0.1667, 0.3333, 0.3578], ["Si", 0.3333, 0.6667, 0.3578], ["Si", 0.3333, 0.1667, 0.3578], ["Si", 0.5, 0.5, 0.3578], ["Si", 0.6667, 0.8333, 0.3578], ["Si", 0.5, 1.0, 0.3578], ["Si", 0.6667, 0.3333, 0.3578], ["Si", 0.8333, 0.6667, 0.3578], ["Si", 0.8333, 0.1667, 0.3578], ["C", 0.1667, 0.6667, 0.3448], ["C", 0.3333, 0.0, 0.3448], ["C", 0.1667, 0.1667, 0.3448], ["C", 0.3333, 0.5, 0.3448], ["C", 0.5, 0.8333, 0.3448], ["C", 0.5, 0.3333, 0.3448], ["C", 0.6667, 0.6667, 0.3448], ["C", 0.8333, 0.0, 0.3448], ["C", 0.6667, 0.1667, 0.3448], ["C", 0.8333, 0.5, 0.3448], ["C", 0.0, 0.8333, 0.3448], ["C", 0.0, 0.3333, 0.3448], ["H", 0.1667, 0.6667, 0.3227], ["H", 0.3333, 0.0, 0.3227], ["H", 0.1667, 0.1667, 0.3227], ["H", 0.3333, 0.5, 0.3227], ["H", 0.5, 0.8333, 0.3227], ["H", 0.5, 0.3333, 0.3227], ["H", 0.6667, 0.6667, 0.3227], ["H", 0.8333, 0.0, 0.3227], ["H", 0.6667, 0.1667, 0.3227], ["H", 0.8333, 0.5, 0.3227], ["H", 0.0, 0.8333, 0.3227], ["H", 0.0, 0.3333, 0.3227], ["Si", 0.9929, 0.4931, 0.0004], ["Si", 0.1692, 0.8332, 0.0013], ["Si", 0.0009, 0.0025, 0.0021], ["Si", 0.1624, 0.3361, 0.9965], ["Si", 0.3293, 0.6693, 1.0], ["Si", 0.3374, 0.1743, 0.0002], ["Si", 0.4978, 0.4985, 0.0018], ["Si", 0.6708, 0.8361, 0.0016], ["Si", 0.5044, 0.0036, 0.9997], ["Si", 0.6622, 0.3376, 0.0005], ["Si", 0.8341, 0.6636, 1.0], ["Si", 0.8364, 0.1671, 0.0017], ["C", 0.1633, 0.6649, 0.0134], ["C", 0.3363, 0.0035, 0.012], ["C", 0.1681, 0.17, 0.0118], ["C", 0.3311, 0.5026, 0.0116], ["C", 0.5011, 0.8346, 0.0122], ["C", 0.4987, 0.3347, 0.0152], ["C", 0.6682, 0.6678, 0.0123], ["C", 0.8341, 0.0006, 0.0149], ["C", 0.6688, 0.1706, 0.0119], ["C", 0.8299, 0.4997, 0.0137], ["C", 0.0009, 0.8335, 0.0121], ["C", 0.9995, 0.3315, 0.0137], ["Si", 0.166, 0.6658, 0.0522], ["Si", 0.3342, 0.001, 0.0519], ["Si", 0.1672, 0.1682, 0.0516], ["Si", 0.3319, 0.5001, 0.0514], ["Si", 0.5, 0.8334, 0.052], ["Si", 0.4997, 0.3334, 0.053], ["Si", 0.6671, 0.6667, 0.0521], ["Si", 0.8337, 0.0005, 0.0531], ["Si", 0.6672, 0.1678, 0.0519], ["Si", 0.8324, 0.4998, 0.0523], ["Si", 0.0001, 0.8329, 0.0521], ["Si", 0.0003, 0.3329, 0.0521], ["C", 0.1667, 0.5, 0.0649], ["C", 0.3333, 0.8333, 0.0649], ["C", 0.1667, 1.0, 0.0649], ["C", 0.3333, 0.3333, 0.0649], ["C", 0.5, 0.6667, 0.0649], ["C", 0.5, 0.1667, 0.0649], ["C", 0.6667, 0.5, 0.0649], ["C", 0.8333, 0.8333, 0.0649], ["C", 0.6667, 1.0, 0.0649], ["C", 0.8333, 0.3333, 0.0649], ["C", 0.0, 0.6667, 0.0649], ["C", 0.0, 0.1667, 0.0649], ["Si", 0.1667, 0.5, 0.104], ["Si", 0.3333, 0.8333, 0.104], ["Si", 0.1667, 1.0, 0.104], ["Si", 0.3333, 0.3333, 0.104], ["Si", 0.5, 0.6667, 0.104], ["Si", 0.5, 0.1667, 0.104], ["Si", 0.6667, 0.5, 0.104], ["Si", 0.8333, 0.8333, 0.104], ["Si", 0.6667, 1.0, 0.104], ["Si", 0.8333, 0.3333, 0.104], ["Si", 0.0, 0.6667, 0.104], ["Si", 0.0, 0.1667, 0.104], ["C", 0.1667, 0.6667, 0.117], ["C", 0.3333, 0.0, 0.117], ["C", 0.1667, 0.1667, 0.117], ["C", 0.3333, 0.5, 0.117], ["C", 0.5, 0.8333, 0.117], ["C", 0.5, 0.3333, 0.117], ["C", 0.6667, 0.6667, 0.117], ["C", 0.8333, 0.0, 0.117], ["C", 0.6667, 0.1667, 0.117], ["C", 0.8333, 0.5, 0.117], ["C", 0.0, 0.8333, 0.117], ["C", 0.0, 0.3333, 0.117], ["Si", 0.1667, 0.6667, 0.1559], ["Si", 0.3333, 0.0, 0.1559], ["Si", 0.1667, 0.1667, 0.1559], ["Si", 0.3333, 0.5, 0.1559], ["Si", 0.5, 0.8333, 0.1559], ["Si", 0.5, 0.3333, 0.1559], ["Si", 0.6667, 0.6667, 0.1559], ["Si", 0.8333, 0.0, 0.1559], ["Si", 0.6667, 0.1667, 0.1559], ["Si", 0.8333, 0.5, 0.1559], ["Si", 0.0, 0.8333, 0.1559], ["Si", 0.0, 0.3333, 0.1559], ["C", 1.0, 0.5, 0.1688], ["C", 0.1667, 0.8333, 0.1688], ["C", 0.0, 0.0, 0.1688], ["C", 0.1667, 0.3333, 0.1688], ["C", 0.3333, 0.6667, 0.1688], ["C", 0.3333, 0.1667, 0.1688], ["C", 0.5, 0.5, 0.1688], ["C", 0.6667, 0.8333, 0.1688], ["C", 0.5, 1.0, 0.1688], ["C", 0.6667, 0.3333, 0.1688], ["C", 0.8333, 0.6667, 0.1688], ["C", 0.8333, 0.1667, 0.1688], ["Si", 1.0, 0.5, 0.2079], ["Si", 0.1667, 0.8333, 0.2079], ["Si", 0.0, 0.0, 0.2079], ["Si", 0.1667, 0.3333, 0.2079], ["Si", 0.3333, 0.6667, 0.2079], ["Si", 0.3333, 0.1667, 0.2079], ["Si", 0.5, 0.5, 0.2079], ["Si", 0.6667, 0.8333, 0.2079], ["Si", 0.5, 1.0, 0.2079], ["Si", 0.6667, 0.3333, 0.2079], ["Si", 0.8333, 0.6667, 0.2079], ["Si", 0.8333, 0.1667, 0.2079], ["C", 0.1667, 0.6667, 0.2209], ["C", 0.3333, 0.0, 0.2209], ["C", 0.1667, 0.1667, 0.2209], ["C", 0.3333, 0.5, 0.2209], ["C", 0.5, 0.8333, 0.2209], ["C", 0.5, 0.3333, 0.2209], ["C", 0.6667, 0.6667, 0.2209], ["C", 0.8333, 0.0, 0.2209], ["C", 0.6667, 0.1667, 0.2209], ["C", 0.8333, 0.5, 0.2209], ["C", 0.0, 0.8333, 0.2209], ["C", 0.0, 0.3333, 0.2209], ["H", 0.1667, 0.6667, 0.243], ["H", 0.3333, 0.0, 0.243], ["H", 0.1667, 0.1667, 0.243], ["H", 0.3333, 0.5, 0.243], ["H", 0.5, 0.8333, 0.243], ["H", 0.5, 0.3333, 0.243], ["H", 0.6667, 0.6667, 0.243], ["H", 0.8333, 0.0, 0.243], ["H", 0.6667, 0.1667, 0.243], ["H", 0.8333, 0.5, 0.243], ["H", 0.0, 0.8333, 0.243], ["H", 0.0, 0.3333, 0.243], ["O", 0.3225, 0.0001, 0.7398], ["P", 0.9533, 0.1455, 0.7177], ["O", 0.8122, 0.1626, 0.5991], ["O", 0.7801, 0.0042, 0.8177], ["O", 0.8326, 0.0228, 0.6404], ["O", 0.8039, 0.8515, 0.7789], ["O", 0.6327, 0.3423, 0.967], ["O", 0.0298, 0.1355, 0.6931], ["O", 0.0281, 0.5898, 0.6691], ["O", 0.3528, 0.8757, 0.9282], ["O", 0.8359, 0.1337, 0.9669], ["P", 0.1741, 0.7497, 0.6665], ["O", 0.3789, 0.1984, 0.6882], ["O", 0.4976, 0.3729, 0.9233], ["O", 0.3354, 0.1411, 0.5975], ["P", 0.8298, 0.9072, 0.6222], ["O", 0.2045, 0.8719, 0.5987], ["O", 0.0656, 0.2679, 0.7377], ["O", 0.4644, 0.4736, 0.6005], ["P", 0.7473, 0.0292, 0.9011], ["O", 0.9759, 0.9984, 0.9677], ["O", 0.3544, 0.5461, 0.638], ["O", 0.6164, 0.353, 0.7091], ["P", 0.498, 0.3464, 0.9524], ["O", 0.8814, 0.4406, 0.7074], ["O", 0.7991, 0.2413, 0.8042], ["La", 0.8235, 0.5472, 0.6353], ["P", 0.2354, 0.6883, 0.754], ["O", 0.7782, 0.5809, 0.6831], ["O", 0.5, 0.4797, 0.9684], ["P", 0.3725, 0.7002, 0.6301], ["O", 0.2333, 0.8839, 0.8306], ["P", 0.7702, 0.5049, 0.7096], ["P", 0.0846, 0.3799, 0.7609], ["O", 0.5628, 0.0031, 0.7926], ["P", 0.2402, 0.7556, 0.9472], ["O", 0.182, 0.8315, 0.967], ["O", 0.6967, 0.8474, 0.6004], ["O", 0.1477, 0.7304, 0.7328], ["P", 0.5084, 0.0128, 0.9335], ["O", 0.3199, 0.6949, 0.9657], ["P", 0.2963, 0.8429, 0.8544], ["O", 0.9689, 0.4735, 0.9684], ["P", 0.5364, 0.2443, 0.684], ["O", 0.8131, 0.1893, 0.9031], ["O", 0.6697, 0.2632, 0.7628], ["P", 0.7846, 0.9332, 0.7545], ["O", 0.8681, 0.8255, 0.826], ["O", 0.5946, 0.7334, 0.8147], ["O", 0.5623, 0.1152, 0.6885], ["La", 0.551, 0.0346, 0.7372], ["O", 0.0945, 0.4158, 0.6914], ["O", 0.1934, 0.3665, 0.6003], ["O", 0.4325, 0.9437, 0.8681], ["O", 0.4776, 0.0065, 0.5973], ["P", 0.7483, 0.8361, 0.8124], ["La", 0.0146, 0.7346, 0.8042], ["O", 0.7915, 0.5739, 0.7366], ["O", 0.2747, 0.6793, 0.8478], ["P", 0.974, 0.434, 0.6824], ["O", 0.8151, 0.1456, 0.7146], ["O", 0.65, 0.8628, 0.7386], ["O", 0.5187, 0.002, 0.9661], ["O", 0.1294, 0.3498, 0.7871], ["O", 0.9403, 0.7914, 0.9224], ["O", 0.3642, 0.6885, 0.598], ["P", 0.7192, 0.0752, 0.7977], ["O", 0.3638, 0.0245, 0.64], ["O", 0.3921, 0.782, 0.7484], ["O", 0.1899, 0.5257, 0.7453], ["P", 0.8759, 0.6494, 0.935], ["O", 0.2996, 0.2928, 0.6388], ["O", 0.079, 0.8768, 0.7628], ["O", 0.9244, 0.0051, 0.7368], ["O", 0.871, 0.3388, 0.6597], ["La", 0.0053, 0.3903, 0.9263], ["O", 0.8553, 0.0031, 0.9248], ["O", 0.9374, 0.3823, 0.7615], ["O", 0.1462, 0.3389, 0.9641], ["La", 0.6818, 0.1284, 0.6397], ["O", 0.7985, 0.0759, 0.7693], ["P", 0.8413, 0.9978, 0.9557], ["O", 0.8336, 0.6545, 0.9658], ["O", 0.6069, 0.9551, 0.9218], ["O", 0.7036, 0.8612, 0.967], ["O", 0.9712, 0.9847, 0.6015], ["O", 0.9985, 0.5606, 0.8416], ["P", 0.3269, 0.4107, 0.6199], ["O", 0.5304, 0.1495, 0.9236], ["O", 0.5036, 0.8226, 0.6418], ["O", 0.8292, 0.4871, 0.7937], ["P", 0.8009, 0.3526, 0.7798], ["O", 0.1576, 0.7541, 0.8766], ["O", 0.6686, 0.3305, 0.6011], ["P", 0.3421, 0.0097, 0.6101], ["O", 0.364, 0.2054, 0.9665], ["O", 0.6022, 0.3127, 0.6563], ["La", 0.1586, 0.0566, 0.6688], ["O", 0.1037, 0.9152, 0.7098], ["O", 0.0982, 0.4883, 0.8832], ["P", 0.117, 0.6011, 0.862], ["O", 0.8314, 0.5059, 0.9239], ["O", 0.0964, 0.8213, 0.6526], ["O", 0.2302, 0.6908, 0.6382], ["O", 0.8132, 0.6595, 0.597], ["O", 0.7331, 0.941, 0.8775], ["O", 0.9939, 0.5235, 0.6012], ["P", 0.1616, 0.8915, 0.7365], ["O", 0.8319, 0.7941, 0.6396], ["O", 0.1257, 0.6487, 0.9296], ["O", 0.1789, 0.6807, 0.7826]]}, "structure_after_r2scan": {"lattice_angstrom": [[9.228, 5.328, 0.0], [-9.228, 5.328, 0.0], [0.0, 0.0, 48.44]], "sites_fractional": [["Si", 0.9939, 0.5045, 0.5689], ["Si", 0.1656, 0.8362, 0.5639], ["Si", 0.991, 0.9952, 0.5672], ["Si", 0.1651, 0.3401, 0.5661], ["Si", 0.3302, 0.6743, 0.5665], ["Si", 0.3319, 0.1669, 0.5637], ["Si", 0.4953, 0.5017, 0.5659], ["Si", 0.6719, 0.8379, 0.5663], ["Si", 0.5006, 0.0062, 0.563], ["Si", 0.6679, 0.3356, 0.5678], ["Si", 0.8283, 0.6621, 0.5646], ["Si", 0.8295, 0.169, 0.5665], ["C", 0.1652, 0.6693, 0.5533], ["C", 0.3322, 0.0021, 0.5506], ["C", 0.1623, 0.1676, 0.555], ["C", 0.3314, 0.5061, 0.5534], ["C", 0.5012, 0.8364, 0.5542], ["C", 0.498, 0.3362, 0.5537], ["C", 0.6611, 0.6673, 0.5528], ["C", 0.8331, 0.0026, 0.5526], ["C", 0.6652, 0.1699, 0.5521], ["C", 0.8304, 0.4984, 0.552], ["C", 0.9982, 0.8346, 0.553], ["C", 0.999, 0.3372, 0.5543], ["Si", 0.1657, 0.6662, 0.5142], ["Si", 0.3333, 0.0004, 0.5126], ["Si", 0.1647, 0.1664, 0.5144], ["Si", 0.3329, 0.5017, 0.514], ["Si", 0.5006, 0.8335, 0.5141], ["Si", 0.5007, 0.3344, 0.5142], ["Si", 0.6651, 0.6663, 0.514], ["Si", 0.8335, 0.0003, 0.514], ["Si", 0.6669, 0.1679, 0.5137], ["Si", 0.8328, 0.4988, 0.5141], ["Si", 0.9996, 0.8334, 0.5139], ["Si", 0.9996, 0.3343, 0.5148], ["C", 0.1667, 0.5, 0.5009], ["C", 0.3333, 0.8333, 0.5009], ["C", 0.1667, 1.0, 0.5009], ["C", 0.3333, 0.3333, 0.5009], ["C", 0.5, 0.6667, 0.5009], ["C", 0.5, 0.1667, 0.5009], ["C", 0.6667, 0.5, 0.5009], ["C", 0.8333, 0.8333, 0.5009], ["C", 0.6667, 1.0, 0.5009], ["C", 0.8333, 0.3333, 0.5009], ["C", 0.0, 0.6667, 0.5009], ["C", 0.0, 0.1667, 0.5009], ["Si", 0.1667, 0.5, 0.4618], ["Si", 0.3333, 0.8333, 0.4618], ["Si", 0.1667, 1.0, 0.4618], ["Si", 0.3333, 0.3333, 0.4618], ["Si", 0.5, 0.6667, 0.4618], ["Si", 0.5, 0.1667, 0.4618], ["Si", 0.6667, 0.5, 0.4618], ["Si", 0.8333, 0.8333, 0.4618], ["Si", 0.6667, 1.0, 0.4618], ["Si", 0.8333, 0.3333, 0.4618], ["Si", 0.0, 0.6667, 0.4618], ["Si", 0.0, 0.1667, 0.4618], ["C", 0.1667, 0.6667, 0.4488], ["C", 0.3333, 0.0, 0.4488], ["C", 0.1667, 0.1667, 0.4488], ["C", 0.3333, 0.5, 0.4488], ["C", 0.5, 0.8333, 0.4488], ["C", 0.5, 0.3333, 0.4488], ["C", 0.6667, 0.6667, 0.4488], ["C", 0.8333, 0.0, 0.4488], ["C", 0.6667, 0.1667, 0.4488], ["C", 0.8333, 0.5, 0.4488], ["C", 0.0, 0.8333, 0.4488], ["C", 0.0, 0.3333, 0.4488], ["Si", 0.1667, 0.6667, 0.4098], ["Si", 0.3333, 0.0, 0.4098], ["Si", 0.1667, 0.1667, 0.4098], ["Si", 0.3333, 0.5, 0.4098], ["Si", 0.5, 0.8333, 0.4098], ["Si", 0.5, 0.3333, 0.4098], ["Si", 0.6667, 0.6667, 0.4098], ["Si", 0.8333, 0.0, 0.4098], ["Si", 0.6667, 0.1667, 0.4098], ["Si", 0.8333, 0.5, 0.4098], ["Si", 0.0, 0.8333, 0.4098], ["Si", 0.0, 0.3333, 0.4098], ["C", 1.0, 0.5, 0.3969], ["C", 0.1667, 0.8333, 0.3969], ["C", 0.0, 0.0, 0.3969], ["C", 0.1667, 0.3333, 0.3969], ["C", 0.3333, 0.6667, 0.3969], ["C", 0.3333, 0.1667, 0.3969], ["C", 0.5, 0.5, 0.3969], ["C", 0.6667, 0.8333, 0.3969], ["C", 0.5, 1.0, 0.3969], ["C", 0.6667, 0.3333, 0.3969], ["C", 0.8333, 0.6667, 0.3969], ["C", 0.8333, 0.1667, 0.3969], ["Si", 1.0, 0.5, 0.3578], ["Si", 0.1667, 0.8333, 0.3578], ["Si", 0.0, 0.0, 0.3578], ["Si", 0.1667, 0.3333, 0.3578], ["Si", 0.3333, 0.6667, 0.3578], ["Si", 0.3333, 0.1667, 0.3578], ["Si", 0.5, 0.5, 0.3578], ["Si", 0.6667, 0.8333, 0.3578], ["Si", 0.5, 1.0, 0.3578], ["Si", 0.6667, 0.3333, 0.3578], ["Si", 0.8333, 0.6667, 0.3578], ["Si", 0.8333, 0.1667, 0.3578], ["C", 0.1667, 0.6667, 0.3448], ["C", 0.3333, 0.0, 0.3448], ["C", 0.1667, 0.1667, 0.3448], ["C", 0.3333, 0.5, 0.3448], ["C", 0.5, 0.8333, 0.3448], ["C", 0.5, 0.3333, 0.3448], ["C", 0.6667, 0.6667, 0.3448], ["C", 0.8333, 0.0, 0.3448], ["C", 0.6667, 0.1667, 0.3448], ["C", 0.8333, 0.5, 0.3448], ["C", 0.0, 0.8333, 0.3448], ["C", 0.0, 0.3333, 0.3448], ["H", 0.1667, 0.6667, 0.3227], ["H", 0.3333, 0.0, 0.3227], ["H", 0.1667, 0.1667, 0.3227], ["H", 0.3333, 0.5, 0.3227], ["H", 0.5, 0.8333, 0.3227], ["H", 0.5, 0.3333, 0.3227], ["H", 0.6667, 0.6667, 0.3227], ["H", 0.8333, 0.0, 0.3227], ["H", 0.6667, 0.1667, 0.3227], ["H", 0.8333, 0.5, 0.3227], ["H", 0.0, 0.8333, 0.3227], ["H", 0.0, 0.3333, 0.3227], ["Si", 0.9926, 0.4921, 0.0], ["Si", 0.1683, 0.8316, 0.0009], ["Si", 0.0008, 0.0011, 0.0018], ["Si", 0.1623, 0.3352, 0.9964], ["Si", 0.3293, 0.6686, 0.9999], ["Si", 0.3365, 0.1728, 0.0001], ["Si", 0.4974, 0.4976, 0.0014], ["Si", 0.6699, 0.8347, 0.0015], ["Si", 0.5035, 0.0024, 0.9995], ["Si", 0.6621, 0.3364, 0.0002], ["Si", 0.8332, 0.6623, 0.9995], ["Si", 0.8361, 0.1663, 0.0013], ["C", 0.1633, 0.6641, 0.0133], ["C", 0.3354, 0.0021, 0.0118], ["C", 0.1675, 0.1686, 0.0118], ["C", 0.3314, 0.5021, 0.0115], ["C", 0.5008, 0.834, 0.0121], ["C", 0.4985, 0.3338, 0.015], ["C", 0.6676, 0.6667, 0.0122], ["C", 0.8339, 0.9997, 0.0147], ["C", 0.6683, 0.1693, 0.0118], ["C", 0.8299, 0.4989, 0.0134], ["C", 0.0004, 0.8323, 0.012], ["C", 0.9992, 0.3307, 0.0136], ["Si", 0.1657, 0.6655, 0.052], ["Si", 0.334, 0.0007, 0.0516], ["Si", 0.167, 0.1678, 0.0514], ["Si", 0.332, 0.5, 0.0513], ["Si", 0.5, 0.8331, 0.0518], ["Si", 0.4996, 0.3332, 0.0528], ["Si", 0.6669, 0.6663, 0.0519], ["Si", 0.8337, 0.0004, 0.0529], ["Si", 0.6673, 0.1677, 0.0517], ["Si", 0.8323, 0.4995, 0.052], ["Si", 1.0, 0.8326, 0.0519], ["Si", 0.0001, 0.3326, 0.0519], ["C", 0.1667, 0.5, 0.0649], ["C", 0.3333, 0.8333, 0.0649], ["C", 0.1667, 1.0, 0.0649], ["C", 0.3333, 0.3333, 0.0649], ["C", 0.5, 0.6667, 0.0649], ["C", 0.5, 0.1667, 0.0649], ["C", 0.6667, 0.5, 0.0649], ["C", 0.8333, 0.8333, 0.0649], ["C", 0.6667, 1.0, 0.0649], ["C", 0.8333, 0.3333, 0.0649], ["C", 0.0, 0.6667, 0.0649], ["C", 0.0, 0.1667, 0.0649], ["Si", 0.1667, 0.5, 0.104], ["Si", 0.3333, 0.8333, 0.104], ["Si", 0.1667, 1.0, 0.104], ["Si", 0.3333, 0.3333, 0.104], ["Si", 0.5, 0.6667, 0.104], ["Si", 0.5, 0.1667, 0.104], ["Si", 0.6667, 0.5, 0.104], ["Si", 0.8333, 0.8333, 0.104], ["Si", 0.6667, 1.0, 0.104], ["Si", 0.8333, 0.3333, 0.104], ["Si", 0.0, 0.6667, 0.104], ["Si", 0.0, 0.1667, 0.104], ["C", 0.1667, 0.6667, 0.117], ["C", 0.3333, 0.0, 0.117], ["C", 0.1667, 0.1667, 0.117], ["C", 0.3333, 0.5, 0.117], ["C", 0.5, 0.8333, 0.117], ["C", 0.5, 0.3333, 0.117], ["C", 0.6667, 0.6667, 0.117], ["C", 0.8333, 0.0, 0.117], ["C", 0.6667, 0.1667, 0.117], ["C", 0.8333, 0.5, 0.117], ["C", 0.0, 0.8333, 0.117], ["C", 0.0, 0.3333, 0.117], ["Si", 0.1667, 0.6667, 0.1559], ["Si", 0.3333, 0.0, 0.1559], ["Si", 0.1667, 0.1667, 0.1559], ["Si", 0.3333, 0.5, 0.1559], ["Si", 0.5, 0.8333, 0.1559], ["Si", 0.5, 0.3333, 0.1559], ["Si", 0.6667, 0.6667, 0.1559], ["Si", 0.8333, 0.0, 0.1559], ["Si", 0.6667, 0.1667, 0.1559], ["Si", 0.8333, 0.5, 0.1559], ["Si", 0.0, 0.8333, 0.1559], ["Si", 0.0, 0.3333, 0.1559], ["C", 1.0, 0.5, 0.1688], ["C", 0.1667, 0.8333, 0.1688], ["C", 0.0, 0.0, 0.1688], ["C", 0.1667, 0.3333, 0.1688], ["C", 0.3333, 0.6667, 0.1688], ["C", 0.3333, 0.1667, 0.1688], ["C", 0.5, 0.5, 0.1688], ["C", 0.6667, 0.8333, 0.1688], ["C", 0.5, 1.0, 0.1688], ["C", 0.6667, 0.3333, 0.1688], ["C", 0.8333, 0.6667, 0.1688], ["C", 0.8333, 0.1667, 0.1688], ["Si", 1.0, 0.5, 0.2079], ["Si", 0.1667, 0.8333, 0.2079], ["Si", 0.0, 0.0, 0.2079], ["Si", 0.1667, 0.3333, 0.2079], ["Si", 0.3333, 0.6667, 0.2079], ["Si", 0.3333, 0.1667, 0.2079], ["Si", 0.5, 0.5, 0.2079], ["Si", 0.6667, 0.8333, 0.2079], ["Si", 0.5, 1.0, 0.2079], ["Si", 0.6667, 0.3333, 0.2079], ["Si", 0.8333, 0.6667, 0.2079], ["Si", 0.8333, 0.1667, 0.2079], ["C", 0.1667, 0.6667, 0.2209], ["C", 0.3333, 0.0, 0.2209], ["C", 0.1667, 0.1667, 0.2209], ["C", 0.3333, 0.5, 0.2209], ["C", 0.5, 0.8333, 0.2209], ["C", 0.5, 0.3333, 0.2209], ["C", 0.6667, 0.6667, 0.2209], ["C", 0.8333, 0.0, 0.2209], ["C", 0.6667, 0.1667, 0.2209], ["C", 0.8333, 0.5, 0.2209], ["C", 0.0, 0.8333, 0.2209], ["C", 0.0, 0.3333, 0.2209], ["H", 0.1667, 0.6667, 0.243], ["H", 0.3333, 0.0, 0.243], ["H", 0.1667, 0.1667, 0.243], ["H", 0.3333, 0.5, 0.243], ["H", 0.5, 0.8333, 0.243], ["H", 0.5, 0.3333, 0.243], ["H", 0.6667, 0.6667, 0.243], ["H", 0.8333, 0.0, 0.243], ["H", 0.6667, 0.1667, 0.243], ["H", 0.8333, 0.5, 0.243], ["H", 0.0, 0.8333, 0.243], ["H", 0.0, 0.3333, 0.243], ["O", 0.3459, 0.9564, 0.7319], ["P", 0.975, 0.1083, 0.7208], ["O", 0.8111, 0.1609, 0.5988], ["O", 0.811, 0.9842, 0.8209], ["O", 0.8435, 0.0226, 0.6402], ["O", 0.8472, 0.8287, 0.7836], ["O", 0.6313, 0.3395, 0.9667], ["O", 0.048, 0.0934, 0.6958], ["O", 0.039, 0.5876, 0.6813], ["O", 0.3524, 0.8736, 0.9281], ["O", 0.8361, 0.1317, 0.9664], ["P", 0.1236, 0.7404, 0.6705], ["O", 0.3619, 0.1598, 0.6861], ["O", 0.4939, 0.3668, 0.9231], ["O", 0.3283, 0.1384, 0.5981], ["P", 0.8228, 0.8977, 0.6221], ["O", 0.1996, 0.8687, 0.5981], ["O", 0.0921, 0.2378, 0.7384], ["O", 0.4647, 0.4914, 0.6012], ["P", 0.746, 0.0243, 0.901], ["O", 0.9759, 0.9963, 0.9674], ["O", 0.3395, 0.5538, 0.6389], ["O", 0.5908, 0.332, 0.7084], ["P", 0.4965, 0.3437, 0.9523], ["O", 0.8478, 0.3897, 0.7069], ["O", 0.8272, 0.2175, 0.8048], ["La", 0.8069, 0.5305, 0.6338], ["P", 0.2653, 0.65, 0.7556], ["O", 0.774, 0.5543, 0.6827], ["O", 0.499, 0.4778, 0.968], ["P", 0.361, 0.7115, 0.6331], ["O", 0.2389, 0.8669, 0.8283], ["P", 0.7509, 0.4735, 0.7093], ["P", 0.1091, 0.343, 0.763], ["O", 0.5915, 0.9776, 0.7948], ["P", 0.2397, 0.7522, 0.947], ["O", 0.1792, 0.8268, 0.9666], ["O", 0.6924, 0.8487, 0.6003], ["O", 0.1894, 0.6827, 0.7292], ["P", 0.5076, 0.011, 0.9333], ["O", 0.3211, 0.6942, 0.9656], ["P", 0.2996, 0.8359, 0.8539], ["O", 0.9696, 0.4724, 0.968], ["P", 0.5236, 0.2138, 0.6844], ["O", 0.8139, 0.1847, 0.9026], ["O", 0.7001, 0.2317, 0.7618], ["P", 0.8154, 0.899, 0.7587], ["O", 0.8965, 0.8045, 0.8317], ["O", 0.6254, 0.7128, 0.8172], ["O", 0.5645, 0.0967, 0.6902], ["La", 0.5855, 0.001, 0.7388], ["O", 0.07, 0.3731, 0.6921], ["O", 0.1918, 0.3671, 0.6008], ["O", 0.4316, 0.943, 0.8677], ["O", 0.4756, 0.0102, 0.5978], ["P", 0.7793, 0.8154, 0.8174], ["La", 0.0247, 0.7092, 0.8026], ["O", 0.7795, 0.5455, 0.7361], ["O", 0.2849, 0.6734, 0.8491], ["P", 0.9595, 0.4082, 0.6839], ["O", 0.8349, 0.1045, 0.7172], ["O", 0.6808, 0.8206, 0.743], ["O", 0.5177, 0.0013, 0.9658], ["O", 0.1439, 0.3038, 0.7893], ["O", 0.9366, 0.7864, 0.9213], ["O", 0.3271, 0.6955, 0.6015], ["P", 0.7476, 0.0496, 0.8], ["O", 0.3427, 0.009, 0.6399], ["O", 0.4216, 0.7525, 0.7525], ["O", 0.2283, 0.4893, 0.7488], ["P", 0.8726, 0.6456, 0.9344], ["O", 0.3118, 0.312, 0.6393], ["O", 0.0868, 0.8272, 0.7506], ["O", 0.9533, 0.9737, 0.74], ["O", 0.8838, 0.3562, 0.6563], ["La", 0.0083, 0.3845, 0.9266], ["O", 0.8527, 0.9972, 0.9247], ["O", 0.9674, 0.3547, 0.7617], ["O", 0.1472, 0.3374, 0.9641], ["La", 0.6874, 0.1255, 0.6386], ["O", 0.8251, 0.0431, 0.7719], ["P", 0.8407, 0.9945, 0.9555], ["O", 0.8315, 0.6531, 0.9653], ["O", 0.6058, 0.9521, 0.9218], ["O", 0.7029, 0.8587, 0.9669], ["O", 0.9672, 0.9724, 0.6017], ["O", 0.0114, 0.5499, 0.8401], ["P", 0.3267, 0.4251, 0.62], ["O", 0.5308, 0.147, 0.9228], ["O", 0.5032, 0.8337, 0.6407], ["O", 0.8518, 0.4598, 0.792], ["P", 0.8276, 0.3235, 0.7797], ["O", 0.158, 0.7476, 0.8752], ["O", 0.6643, 0.3293, 0.6008], ["P", 0.3357, 0.0051, 0.6095], ["O", 0.3626, 0.2029, 0.9663], ["O", 0.5905, 0.2828, 0.6566], ["La", 0.162, 0.0731, 0.6598], ["O", 0.1436, 0.8407, 0.697], ["O", 0.1, 0.4818, 0.8835], ["P", 0.1243, 0.5943, 0.862], ["O", 0.8289, 0.5017, 0.9237], ["O", 0.0608, 0.7948, 0.6496], ["O", 0.2399, 0.7126, 0.6517], ["O", 0.8122, 0.6558, 0.5966], ["O", 0.7281, 0.9343, 0.8775], ["O", 0.9912, 0.5212, 0.6012], ["P", 0.1935, 0.8347, 0.7304], ["O", 0.807, 0.7765, 0.6394], ["O", 0.1283, 0.6449, 0.9289], ["O", 0.1871, 0.6484, 0.7811]]}, "definitions": "The barrier for holes is the channel's valence edge less the insulator's, and that for electrons is the insulator's conduction edge less the channel's. By our own rule, the glass's valence edge passes over one filled level for every 20 anions, which in oxides usually puts it 0.2 to 0.7 eV under the highest, and with nitrogen can put it further. Its conduction edge passes over up to as many empty levels that are spread over fewer than ten atoms.", "run_times": ["r²SCAN and HSE06 on the channel's crystal (8 atoms): 8 s on 16 vCPUs (Intel Xeon).", "melt, quench and vibrations of the glass with PET-MAD, 6 runs (99 atoms): 812 to 2,364 s each on 4 vCPUs (AMD EPYC, Intel Xeon).", "r²SCAN relaxation of the glass in the DFT code, 6 runs (99 atoms): 220 to 445 s each on 16 vCPUs (AMD EPYC).", "levels of the glass in the DFT code, once with HSE06 and twice with dielectric-dependent PBE0, 6 runs (99 atoms): 234 to 857 s each on 16 vCPUs (AMD EPYC, Intel Xeon).", "melt and quench of the insulator on the channel with PET-MAD, 10 runs (279 atoms): 744 to 5,520 s each on 16 vCPUs (AMD EPYC, Intel Xeon).", "r²SCAN relaxation of the stack in the DFT code, 10 runs (375 atoms): 284 to 669 s each on 16 vCPUs (AMD EPYC, Intel Xeon)."]}